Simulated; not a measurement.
{"material": "Cd(0001) on VC(110) (rock salt structure)", "family": "metal films on conducting carbides and nitrides", "design": {"metal": "Cd(0001)", "substrate": "VC(110)"}, "interface": "Cd(0001) on VC(110) (rock salt structure)", "metal_structure": "hcp", "model": "A clean film on a clean face, at 0 K. It is strained to a common cell with at least six of its atoms to a layer, and never to a smaller one or a multiple of that, even where the two lattices match, so it usually meets the face at many different sites. The work of adhesion is the work to part them, or twice the metal's surface energy if that is less. The contact angle follows from it by the Young–Dupré equation.", "method": "r²SCAN+rVV10 with PAW at 450 eV, in the DFT code. The learned potential PET-MAD searched for the face's reconstruction and the film's placing, and DFT relaxed the lowest that it found, with the ceramic's lower half held and the film's outer layers rigid. There is no dipole correction. The ceramic's surface energy is that of the lowest reconstruction that PET-MAD found in short searches of the face's smallest cell and of larger ones, by r²SCAN+rVV10, with its own PAW datasets and a smooth cutoff centred on 390 eV. It was relaxed on the slab's top, and the underside's share was taken off, so that the value is for a slab with it on both faces. A longer search might lower it. Each material's crystal, the ceramic's surface energy, the metal's and an insulator's band edges were calculated once beforehand, and aren't among this design's timed runs. The crystals and edges are from the DFT code, and a surface energy whose method isn't given above is from the DFT code.", "check_against_measurements": {"summary": "The work of adhesion was compared with published wetting, mostly read at second hand (Samsonov 1980, Xiao 1996, Nicholas 1998, Frage 2002, and others). Nearly all is of liquid drops, whose works were divided by 0.78, the median ratio of the liquids' measured tensions to the calculated surface energies. Only six pairs on these crystals were scored, too few for a verdict. Changes between Ag, Cu, Co and Ni on TiN were 0.89 J/m² off, against 1.68 for predicting none. The one change of substrate was 2.7 J/m² off, against a single doubtful angle for Co on ZrN, so the least change is supported only for a change of metal. On TiN and TiC, Ag, Cu, Co and Sn came out 0.5 to 1.2 J/m² too high. Pairs that reacted in the laboratory or were disputed were left out, though some are allowed here, such as Co on TiC. The angle was not scored, and the height is unchecked. Those six are all on the rock salt structure. Two that were found later, Cu on Mo₂C and Ag on Ti₂SnC, were missed by 0.1 and 0.2 J/m². The second was calculated to wet fully, so its value is just twice silver's surface energy. The other structures are unchecked, as are films of Sb, Bi and compounds.", "properties": {"work of adhesion": {"bar": "missed, with an error in a change of 1.30 J/m² where at most 0.45 was allowed, on 4 independent changes where 8 were needed", "least_change_taken_as_resolved": "1.5 J/m²"}}}, "caution": "Some of these results are doubtful; see the notes after them.", "work_of_adhesion_J_per_m2": null, "work_to_part_J_per_m2": null, "work_to_part_before_sides_relax_J_per_m2": null, "work_to_part_by_PET_MAD_J_per_m2": null, "given_back_as_sides_relax_J_per_m2": null, "contact_angle_degrees": null, "metal_surface_energy_J_per_m2": 0.46, "ceramic_surface_energy_mean_of_both_faces_J_per_m2": 3.3, "first_layer_above_highest_ceramic_atom_angstrom": 2.32, "first_layer_to_nearest_ceramic_atom": {"Cd–C": {"least_angstrom": 2.23, "mean_angstrom": 2.87, "film_atoms": 10, "film_atoms_near_the_least": 6, "near_means_within_angstrom": 0.35}, "Cd–V": {"least_angstrom": 2.83, "mean_angstrom": 3.08, "film_atoms": 10, "film_atoms_near_the_least": 8, "near_means_within_angstrom": 0.35}}, "in_the_top_angstrom_of_a_cell_of_the_bare_face": "1 C and 1 V, for the reconstruction under the film", "area_angstrom2": 72.7, "film_principal_strains": [-0.0144, -0.0343], "angle_as_laid_between_film_shortest_in_plane_bond_and_face_shortest_repeat_degrees": 25.2, "k_mesh": [5, 2, 1], "structure_relaxed_by_PET_MAD": {"cell_angstrom": [[2.926, 4.138, 0.0], [-11.705, 8.277, 0.0], [0.0, 0.0, 29.718]], "elements": ["C", "C", "C", "C", "C", "C", "V", "V", "V", "V", "V", "V", "C", "C", "C", "C", "C", "C", "V", "V", "V", "V", "V", "V", "C", "C", "C", "C", "C", "C", "V", "V", "V", "V", "V", "V", "C", "C", "C", "C", "C", "C", "V", "V", "V", "V", "V", "V", "C", "C", "C", "C", "C", "C", "V", "V", "V", "V", "V", "V", "C", "C", "C", "C", "C", "C", "V", "V", "V", "V", "V", "V", "Cd", "Cd", "Cd", "Cd", "Cd", "Cd", "Cd", "Cd", "Cd", "Cd", "Cd", "Cd", "Cd", "Cd", "Cd", "Cd", "Cd", "Cd", "Cd", "Cd", "Cd", "Cd", "Cd", "Cd", "Cd", "Cd", "Cd", "Cd", "Cd", "Cd", "Cd", "Cd", "Cd", "Cd", "Cd", "Cd", "Cd", "Cd", "Cd", "Cd"], "positions_angstrom": [[-8.777, 10.349, 5.5], [-5.851, 6.21, 5.5], [-8.777, 6.21, 5.5], [-2.925, 6.21, 5.5], [0.002, 2.072, 5.5], [-2.925, 2.072, 5.5], [-8.777, 8.277, 5.727], [-5.851, 4.139, 5.727], [-5.851, 8.277, 5.727], [-2.925, 4.139, 5.727], [-11.704, 8.277, 5.727], [0.001, 4.139, 5.727], [-7.315, 8.278, 6.979], [-4.389, 4.14, 6.979], [-4.389, 8.278, 6.979], [-1.462, 4.14, 6.979], [-10.241, 8.278, 6.979], [1.464, 4.14, 6.979], [-7.314, 10.347, 6.954], [-4.388, 6.209, 6.954], [-7.314, 6.209, 6.954], [-1.462, 6.209, 6.954], [-10.24, 10.347, 6.954], [-1.462, 2.07, 6.954], [-8.779, 10.346, 8.469], [-5.852, 6.207, 8.469], [-8.779, 6.207, 8.469], [-2.926, 6.207, 8.469], [-0.0, 2.069, 8.469], [-2.926, 2.069, 8.469], [-8.779, 8.277, 8.469], [-5.852, 4.138, 8.469], [-5.852, 8.277, 8.469], [-2.926, 4.138, 8.469], [0.0, 0.0, 8.469], [-0.0, 4.138, 8.469], [-7.314, 8.273, 9.928], [-4.384, 4.14, 9.925], [-4.387, 8.28, 9.928], [-1.463, 4.137, 9.924], [-10.246, 8.268, 9.925], [1.458, 4.132, 9.924], [-7.316, 10.34, 9.927], [-4.391, 6.209, 9.92], [-7.316, 6.208, 9.931], [-1.463, 6.208, 9.926], [1.463, 2.065, 9.923], [-1.467, 2.068, 9.922], [-8.785, 10.328, 11.434], [-5.847, 6.214, 11.439], [-8.779, 6.202, 11.445], [-2.919, 6.211, 11.415], [-0.006, 2.055, 11.414], [-2.926, 2.065, 11.429], [-8.79, 8.257, 11.416], [-5.841, 4.141, 11.432], [-5.849, 8.289, 11.432], [-2.916, 4.147, 11.448], [-11.723, 8.264, 11.435], [-0.007, 4.122, 11.444], [-7.323, 8.273, 12.918], [-4.368, 4.143, 12.91], [-4.356, 8.276, 12.913], [-1.461, 4.131, 12.922], [-10.273, 8.26, 12.901], [1.44, 4.128, 12.911], [-7.338, 10.326, 12.724], [-4.366, 6.227, 12.702], [-7.299, 6.223, 12.73], [-1.458, 6.216, 12.714], [-10.269, 10.313, 12.707], [-1.465, 2.055, 12.709], [-9.001, 11.825, 14.79], [-6.001, 12.573, 14.75], [-11.793, 13.07, 14.822], [-8.587, 14.465, 15.616], [-14.614, 14.421, 15.767], [-11.65, 15.914, 14.816], [-17.416, 16.367, 14.729], [-14.402, 17.08, 14.79], [-18.93, 18.476, 16.209], [-16.121, 18.757, 16.223], [-10.42, 13.015, 17.563], [-8.022, 14.389, 18.688], [-12.608, 14.723, 18.644], [-10.245, 16.121, 17.528], [-15.036, 16.429, 17.847], [-12.41, 17.647, 18.666], [-17.488, 17.998, 18.824], [-14.746, 19.296, 18.739], [-8.278, 11.421, 18.754], [-17.386, 20.892, 18.081], [-9.818, 11.549, 21.433], [-7.184, 12.79, 21.433], [-12.159, 13.204, 21.433], [-9.525, 14.446, 21.433], [-14.5, 14.86, 21.433], [-11.866, 16.101, 21.433], [-16.841, 16.515, 21.433], [-14.207, 17.756, 21.433], [-19.182, 18.17, 21.433], [-16.548, 19.412, 21.433], [-10.501, 13.066, 24.218], [-7.867, 14.308, 24.218], [-12.842, 14.722, 24.218], [-10.208, 15.963, 24.218], [-15.183, 16.377, 24.218], [-12.549, 17.618, 24.218], [-17.524, 18.032, 24.218], [-14.89, 19.274, 24.218], [-8.16, 11.411, 24.218], [-17.231, 20.929, 24.218]]}, "structure_relaxed_by_DFT": {"cell_angstrom": [[2.926, 4.138, 0.0], [-11.705, 8.277, 0.0], [0.0, 0.0, 29.718]], "elements": ["C", "C", "C", "C", "C", "C", "V", "V", "V", "V", "V", "V", "C", "C", "C", "C", "C", "C", "V", "V", "V", "V", "V", "V", "C", "C", "C", "C", "C", "C", "V", "V", "V", "V", "V", "V", "C", "C", "C", "C", "C", "C", "V", "V", "V", "V", "V", "V", "C", "C", "C", "C", "C", "C", "V", "V", "V", "V", "V", "V", "C", "C", "C", "C", "C", "C", "V", "V", "V", "V", "V", "V", "Cd", "Cd", "Cd", "Cd", "Cd", "Cd", "Cd", "Cd", "Cd", "Cd", "Cd", "Cd", "Cd", "Cd", "Cd", "Cd", "Cd", "Cd", "Cd", "Cd", "Cd", "Cd", "Cd", "Cd", "Cd", "Cd", "Cd", "Cd", "Cd", "Cd", "Cd", "Cd", "Cd", "Cd", "Cd", "Cd", "Cd", "Cd", "Cd", "Cd"], "positions_angstrom": [[-8.777, 10.349, 5.5], [-5.851, 6.21, 5.5], [-8.777, 6.21, 5.5], [-2.925, 6.21, 5.5], [0.002, 2.072, 5.5], [-2.925, 2.072, 5.5], [-8.777, 8.277, 5.727], [-5.851, 4.139, 5.727], [-5.851, 8.277, 5.727], [-2.925, 4.139, 5.727], [-11.704, 8.277, 5.727], [0.001, 4.139, 5.727], [-7.315, 8.278, 6.979], [-4.389, 4.14, 6.979], [-4.389, 8.278, 6.979], [-1.462, 4.14, 6.979], [-10.241, 8.278, 6.979], [1.464, 4.14, 6.979], [-7.314, 10.347, 6.954], [-4.388, 6.209, 6.954], [-7.314, 6.209, 6.954], [-1.462, 6.209, 6.954], [-10.24, 10.347, 6.954], [-1.462, 2.07, 6.954], [-8.779, 10.346, 8.469], [-5.852, 6.207, 8.469], [-8.779, 6.207, 8.469], [-2.926, 6.207, 8.469], [0.0, 2.069, 8.469], [-2.926, 2.069, 8.469], [-8.779, 8.277, 8.469], [-5.852, 4.138, 8.469], [-5.852, 8.277, 8.469], [-2.926, 4.138, 8.469], [0.0, 0.0, 8.469], [0.0, 4.138, 8.469], [-7.317, 8.276, 9.912], [-4.388, 4.14, 9.914], [-4.391, 8.28, 9.913], [-1.465, 4.14, 9.916], [-10.242, 8.274, 9.912], [1.459, 4.136, 9.911], [-7.315, 10.346, 9.93], [-4.392, 6.21, 9.924], [-7.319, 6.208, 9.931], [-1.462, 6.21, 9.926], [1.463, 2.067, 9.922], [-1.467, 2.068, 9.922], [-8.78, 10.336, 11.413], [-5.854, 6.216, 11.41], [-8.784, 6.206, 11.419], [-2.923, 6.21, 11.399], [-0.009, 2.065, 11.394], [-2.93, 2.07, 11.407], [-8.78, 8.263, 11.402], [-5.848, 4.134, 11.41], [-5.858, 8.29, 11.393], [-2.924, 4.152, 11.411], [-11.716, 8.274, 11.414], [-0.003, 4.127, 11.4], [-7.327, 8.276, 12.917], [-4.396, 4.148, 12.906], [-4.349, 8.288, 12.887], [-1.457, 4.133, 12.895], [-10.292, 8.262, 12.862], [1.465, 4.132, 12.907], [-7.335, 10.33, 12.695], [-4.374, 6.222, 12.671], [-7.306, 6.22, 12.69], [-1.461, 6.214, 12.687], [-10.272, 10.33, 12.673], [-1.467, 2.061, 12.678], [-9.198, 11.547, 14.99], [-6.251, 12.574, 14.781], [-11.79, 13.085, 14.848], [-8.92, 14.357, 15.361], [-14.523, 14.559, 15.552], [-11.684, 15.959, 14.817], [-17.311, 16.339, 14.73], [-14.321, 17.359, 14.917], [-18.955, 18.176, 16.179], [-16.272, 19.02, 16.183], [-10.428, 13.086, 17.613], [-7.962, 14.47, 18.58], [-12.622, 14.743, 18.605], [-10.216, 16.133, 17.494], [-15.014, 16.458, 17.717], [-12.384, 17.654, 18.546], [-17.383, 18.015, 18.738], [-14.659, 19.297, 18.641], [-8.206, 11.519, 18.569], [-17.244, 20.965, 18.542], [-9.773, 11.56, 21.326], [-7.139, 12.801, 21.326], [-12.114, 13.215, 21.326], [-9.48, 14.456, 21.326], [-14.454, 14.87, 21.326], [-11.821, 16.112, 21.326], [-16.796, 16.526, 21.326], [-14.162, 17.767, 21.326], [-19.136, 18.181, 21.326], [-16.503, 19.422, 21.326], [-10.455, 13.077, 24.111], [-7.822, 14.318, 24.111], [-12.796, 14.732, 24.111], [-10.163, 15.974, 24.111], [-15.137, 16.388, 24.111], [-12.504, 17.629, 24.111], [-17.478, 18.043, 24.111], [-14.845, 19.284, 24.111], [-8.114, 11.422, 24.111], [-17.186, 20.94, 24.111]]}, "notes_on_the_results": {"warnings": ["The film wasn't laid on the reconstruction whose surface energy is given, but on a costlier one. On the lower one its height, its structure and any barrier could differ a good deal."], "why_null": "Values of work_of_adhesion_J_per_m2, work_to_part_J_per_m2, work_to_part_before_sides_relax_J_per_m2, work_to_part_by_PET_MAD_J_per_m2, given_back_as_sides_relax_J_per_m2 and contact_angle_degrees that aren't known to be sound are left out."}, "run_times": ["search of a film's placings with PET-MAD (112 atoms): 97 s on 16 vCPUs (Intel Xeon).", "r²SCAN+rVV10 relaxation of a slab, 5 runs (40 to 112 atoms): 53 to 1,024 s each on 16 vCPUs (AMD EPYC, Intel Xeon)."]}